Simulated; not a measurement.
{"formula": "CaCoSi2", "space_group": "R-3m", "property": "relaxed structure and formation energy", "method": {"name": "r²SCAN", "program": "dft", "known_error": "On magnetic metals in our tests, it missed measured formation enthalpies by 0.08 eV per atom and volumes by 2% on average. Its competing phases and elements may have used any of our builds. Put on one zero, their energies agreed within 0.13 meV per atom in nine of ten, but about one magnetic run in fifty ended in another state."}, "notes": ["A learned potential took the relaxation's first steps, and DFT finished it. No distortion of lower symmetry was looked for, except any that an order of spins or orbitals brings, so the crystal may be unstable against one.", "The hull is built from a list of measured and predicted phases of these elements, in the same method. Most of those were relaxed by a learned potential and then loosely by DFT, which in a few left the potential's cell as it was.", "In our tests the cohesive energies of 22 transition metals missed by 0.4 eV per atom on average, and a compound carries its elements' errors in proportion.", "The states at the Fermi level are averaged over about 0.1 eV.", "The formation energy is relative to fcc Ca, ferromagnetic fcc Co (lower in r²SCAN than its usual form) and diamond Si.", "r²SCAN puts the magnetic metals Cr, Fe and Co too low in energy beside many of their compounds, so one that has been made can seem unstable, most of all where that element is among its competing phases. In our tests, the formation energies of CoSb, Co₂P, Zr₂Co, HfCo₂, FeGe, FeSi and Cr₃Si lay about 0.1 to 0.2 eV per atom above measured ones, but those of Pt's alloys with Cr or Fe (CrPt₃, FePt, FePt₃ and Fe₃Pt) lay about as far below.", "r²SCAN can give a metal moments that are too large, or that the real one lacks, and can choose the wrong order."], "caution": "Some of these results are doubtful; see the notes after them.", "values": {"formation_energy_eV_per_atom": -0.49, "energy_above_hull_meV_per_atom": 54, "cohesive_energy_eV_per_atom": 4.53, "band_gap_eV": 0.0, "states_at_fermi_level_per_eV_per_atom": 0.48, "unenhanced_sommerfeld_coefficient_mJ_per_K2_per_mol_of_atoms": 1.14, "density_g_per_cm3": 3.76, "volume_Å3_per_atom": 17.13, "magnetic_order": "ferromagnetic", "kind_of_order_is_decided_in_this_method": true, "net_moment_μB_per_formula_unit": 0.85, "dimensions_of_bonding": 3, "is_polar": false, "nearest_neighbours_Å": {"Co–Si": 2.31, "Ca–Si": 3.03}, "neighbours": {"Ca": "8 Si (6 at 3.03 and 2 at 3.23 Å) and 6 Co at 3.46 Å", "Co": "6 Si at 2.31 Å and 6 Ca at 3.46 Å", "Si": "3 Co at 2.31 Å, 3 Si at 2.53 Å and 4 Ca (3 at 3.03 and 1 at 3.23 Å)"}, "shortest_distances_of_other_pairs_Å": {"Ca–Ca": 3.87, "Co–Co": 3.87}, "lowest_mixture_of_other_formulas": [{"formula": "CaSi", "space_group": "Cmcm", "share_of_atoms": 0.5, "formation_energy_eV_per_atom": -0.609, "structure_is_from": "the Materials Project"}, {"formula": "CoSi", "space_group": "P2_13", "share_of_atoms": 0.5, "formation_energy_eV_per_atom": -0.479, "structure_is_from": "the Materials Project"}], "energy_above_that_mixture_meV_per_atom": 54}, "structure": {"cell": {"a": 3.869, "c": 15.853}, "sites": [["Ca", "3a", 0, 0, 0], ["Co", "3b", 0, 0, 0.5], ["Si", "6c", 0, 0, 0.2038]], "relaxed_in": "r²SCAN", "before_relaxation": {"source": "a calculated one from the Alexandria database", "space_group": "R-3m", "cell": {"a": 3.883, "c": 15.852}, "sites": [["Ca", "3a", 0, 0, 0], ["Co", "3b", 0, 0, 0.5], ["Si", "6c", 0, 0, 0.2055]]}}, "notes_on_the_results": {"notes": ["Another structure of this formula, one from Alexandria in space group P2_1/m, lies 37 meV per atom below the crystal. That structure has a formation energy of −0.527 eV per atom and 16.4 Å³ per atom, and is listed with 8 atoms in its primitive cell. On its own mesh of k-points, that structure's gap is zero in r²SCAN."]}, "run_times": {"relaxation_and_ground_state": ["The learned potential PET-OMat, first guess at the structure, which DFT may not use (4 atoms): 9 s on 4 vCPUs (AMD EPYC).", "r²SCAN single point, 6 runs: from 7 s (4 atoms, 700 k-points, light settings) to 16 s (8 atoms, 400 k-points, spin-polarised, light settings) on 4 vCPUs (Intel Xeon), summing to 63 s.", "r²SCAN single point, 6 runs (spin-polarised): from 9 s (8 atoms, 350 k-points, light settings) to 41 s (16 atoms, 1,323 k-points) on 16 vCPUs (Intel Xeon), summing to 2.0 min.", "r²SCAN relaxation (4 atoms, 675 k-points, spin-polarised, 5 steps): 20 s on 4 vCPUs (Intel Xeon).", "r²SCAN relaxation, 4 runs (spin-polarised): from 10 s (8 atoms, 432 k-points, 5 steps) to 30 s (4 atoms, 5,292 k-points, 5 steps) on 16 vCPUs (Intel Xeon), summing to 80 s.", "r²SCAN single point with band energies (4 atoms, 5,292 k-points, bands at 396 k-points, spin-polarised): 19 s on 16 vCPUs (Intel Xeon).", "Together these used 65 vCPU-minutes."]}}